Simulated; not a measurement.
{"formula": "Cs3Bi2Br9", "space_group": "P-3m1", "property": "point defect", "of": {"defect": "Cs vacancy", "site": ["Cs", "1a", 0, 0, 0]}, "method": {"name": "HSE06 supercell at one k-point, with the atoms held where r²SCAN+rVV10 left them after a search in PBEsol, and corrected for its size", "program": "VASP 6.6.1, with our DFT code for the band gap and the permittivities, and pydefect 0.10.1 for the correction"}, "notes": ["In such a compound of Bi, HSE06's gap may be too wide as well as too narrow, and the levels' depths err with it.", "The remaining notes are on the crystal's structure and ground state.", "Without spin–orbit coupling, the gap in r²SCAN+rVV10 of a compound of Pb, Bi or Po can be far wider than the real one, as it is in PbTe and Bi₂Te₃.", "With spin–orbit coupling a gap in r²SCAN+rVV10 is usually too narrow, so it needn't be nearer the real one than the gap without."], "caution": "Some of these results are doubtful; see the notes after them.", "values": {"host_band_gap_eV": 3.13, "stable_charges": [0, -1], "further_charges_may_be_stable": true, "transition_levels": [{"charges": "0/-1", "above_valence_band_eV": null, "below_conduction_band_eV": null}]}, "structure": {"cell": {"a": 7.896, "c": 9.798}, "sites": [["Cs", "1a", 0, 0, 0], ["Cs", "2d", "1/3", "2/3", 0.336], ["Bi", "2d", "1/3", "2/3", 0.8068], ["Br", "3e", 0.5, 0, 0], ["Br", "6i", 0.1638, 0.8362, 0.6593]], "relaxed_in": "r²SCAN+rVV10", "starting_structure": "a measured one from the Crystallography Open Database"}, "ground_state": {"method": "r²SCAN+rVV10", "program": "our DFT code", "energy_above_hull_meV_per_atom": 0, "magnetic_order": "none"}, "notes_on_the_results": {"notes": ["Charges from +1 to −1 were calculated, in a supercell of 56 atoms whose images lie 9.8 Å apart. There, at one mean-value k-point, away from Γ, VASP relaxed nine defect structures with PBEsol, and then, with r²SCAN+rVV10, the best at each charge that the defect held. A relaxation stops, often at its first step in the second functional, once it is predicted to gain under 4 meV more in the first or 8 meV in the second, and that gain is counted. One that runs out of steps may have up to 50 meV left. The size correction (after Kumagai and Oba) uses a static permittivity taken as 9.5 to 9.7 by axis. In our DFT code's perturbation theory with r²SCAN a polar vibration is too near zero in frequency to fix the permittivity, and that vibration is taken as real and very soft. Of two sites it is on the one that is lowest at a charge of −1, by 0.08 eV in PBEsol. Its other charges were started only there, and on another site its levels may differ.", "VASP then ran HSE06 on two of the defect's structures and on the perfect cell, with the atoms held. Those are the states that were stable in r²SCAN or might become so, and the hybrid hasn't tested any other charge. The valence-band top is the perfect cell's highest level, moved by r²SCAN's step from its k-point to the true top, and the gap of 3.1 eV is HSE06's by our DFT code. These values leave out spin–orbit coupling, which narrows the ground state's gap by 0.85 eV.", "As the Fermi level rises through the gap, the defect's charge goes from 0 to −1. (0/−1) isn't settled: at a charge of 0, the search for a trapped hole found only one that has at most a quarter of its orbital on any one atom, and whose depth this method can't give. Such a carrier can still be a small polaron that one atom shares with its neighbours. By r²SCAN or r²SCAN+rVV10, with the self-interaction taken out, most that we examined had over two thirds of their orbital on seven atoms. It isn't known whether the defect can turn positive.", "Counting from the valence-band top, the study from r²SCAN+rVV10's energies, in the same gap, has (0/−1) not settled.", "At a charge of −1, its 12 nearest Br (at first 3.95 to 4.02 Å away) move by up to 0.3 Å outwards and 0.1 Å inwards.", "In HSE06 some of the charge is in a band at a charge of 0, so that state is left out.", "These further numbers aren't settled. A state at a charge of 0 isn't counted, since some of the charge is in a band. If it is counted, then by HSE06's own states, at 0 and −1, (0/−1) lies 0.10 eV above the valence-band top. The energy of a hole in a wide orbital depends on the cell. At its one k-point, the perfect crystal's highest filled level lies 0.15 eV below the valence-band top, and the hole gains up to 0.06 eV by exchange with itself.", "Another form of this crystal is 4 meV per atom lower, so this one may be unstable to a distortion that this supercell can't hold."], "on_the_method": {"known_error": "This sort of defect wasn't checked systematically, but donors' levels deeper than 0.1 eV were 0.3 eV from measured ones on average, and anion vacancies' 0.5 eV."}}, "run_times": {"this_property": ["Our DFT code, r²SCAN single point, 2 runs (14 atoms): 8 s (18 k-points) and 23 s (100 k-points) on 4 vCPUs (AMD EPYC).", "Our DFT code, r²SCAN single point with band energies (14 atoms, 18 k-points, bands at 45 k-points): 11 s on 16 vCPUs (AMD EPYC).", "Our DFT code, r²SCAN single point with band energies (14 atoms, 18 k-points, bands at 15 k-points): 18 s on 4 vCPUs (AMD EPYC).", "Our DFT code, HSE06 single point with band energies (14 atoms, 18 k-points, bands at 2 k-points): 85 s on 16 vCPUs (Intel Xeon).", "Our DFT code, r²SCAN single point with band energies (14 atoms, 36 k-points, bands at 4 k-points): 14 s on 4 vCPUs (Intel Xeon).", "Our DFT code, r²SCAN DFPT Γ-point phonons, permittivity and Born charges with their ground state (14 atoms, 36 k-points, further k-points of its own for the field's response): 56 s on 16 vCPUs (Intel Xeon).", "pydefect, finite-size charge corrections, 20 runs: 2 to 3 s each on 4 vCPUs, summing to 47 s.", "Its runs, timed or not, include those on the perfect crystal, and the semilocal search for the defect's structures."]}}